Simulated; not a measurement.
{"formula": "WMo", "space_group": "P-1", "property": "Bader charges", "method": {"name": "r²SCAN, with Bader's analysis of the density", "program": "our DFT code", "known_error": "In our tests on over 100 crystals, our DFT code's and VASP's mean charges of an element differed by 0.01 e in the median, and by about 0.3 e at most, in perchlorates, where our DFT code's match a calculation with all the electrons."}, "notes": ["Sites are numbered by element in the order of the structure's list, and are given only where an element's atoms differ by 0.05 e or more.", "A Bader charge is not an oxidation state: in a salt it's usually smaller, and in an alloy it also counts how the atoms share the space.", "Our own script averages the atoms' charges, and gives any maximum of the density on a bond between two like atoms of a non-metal or metalloid to those atoms.", "Electrons between the atoms, as in an electride, count as an atom's unless the density has a maximum there.", "The values leave out spin–orbit coupling."], "values": {"mean_charges_e": {"W": -0.09, "Mo": 0.09}, "charges_of_unlike_sites_e": {"W1": -0.13, "W2": -0.09, "W3": -0.07, "W4": -0.07}, "mean_basin_volumes_Å3": {"W": 16.4, "Mo": 15.2}}, "structure": {"cell": {"a": 5.243, "b": 5.474, "c": 9.34, "alpha": 72.99, "beta": 87.11, "gamma": 80}, "sites": [["W", "2i", 0.1249, 0.0004, 0.1251], ["W", "2i", 0.1254, 0.2507, 0.625], ["W", "2i", 0.1247, 0.7502, 0.6255], ["W", "2i", 0.3749, 0.501, 0.3745], ["Mo", "2i", 0.1252, 0.501, 0.1246], ["Mo", "2i", 0.3746, 0.0002, 0.375], ["Mo", "2i", 0.3747, 0.25, 0.8754], ["Mo", "2i", 0.3749, 0.7506, 0.875]], "relaxed_in": "r²SCAN", "starting_structure": "a calculated one from the Alexandria database"}, "ground_state": {"method": "r²SCAN", "program": "our DFT code", "energy_above_hull_meV_per_atom": 9, "magnetic_order": "none"}, "notes_on_the_results": {"notes": ["The remaining notes are on the crystal's structure and ground state.", "The crystal lies 9 meV per atom above another structure of this formula, one from OQMD in space group Pm-3m."]}, "run_times": {"this_property": ["Our DFT code, r²SCAN single point with Bader charges (16 atoms, 420 k-points): 57 s on 16 vCPUs (AMD EPYC)."]}}